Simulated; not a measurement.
{"formula": "Ca2SnO4", "space_group": "Pbam", "property": "pair of antisites", "of": {"defect": "Ca and Sn on each other's sites", "charge": 0}, "method": {"name": "r²SCAN supercell, relaxed in a fixed cell", "program": "dft", "known_error": "It wasn't checked against measurement; in seven tests a larger cell changed it by up to 0.34 eV, and may change it by more where the two atoms aren't neighbours or leave their sites."}, "notes": ["Two nearby atoms of unlike elements, from among Ca and Sn, were exchanged in a supercell of 84 atoms that repeats every 11.3 Å, and all atoms were relaxed in the fixed cell.", "Only the neutral defect was calculated, though in a crystal with a gap a charged one may cost less.", "The values leave out spin–orbit coupling.", "The remaining notes are on the crystal's structure and ground state.", "The gap in r²SCAN is typically 20 to 30% too narrow, by our tests."], "structure": {"cell": {"a": 5.745, "b": 9.714, "c": 3.266}, "sites": [["Ca", "4g", 0.0703, 0.3183, 0], ["Sn", "2b", 0, 0, 0.5], ["O", "4g", 0.2274, 0.0484, 0], ["O", "4h", 0.1356, 0.8072, 0.5]], "relaxed_in": "r²SCAN", "starting_structure": "a measured one from the Crystallography Open Database"}, "values": {"energy_to_exchange_two_nearby_atoms_eV": 2.12}, "ground_state": {"method": "r²SCAN", "program": "dft", "energy_above_hull_meV_per_atom": 0, "magnetic_order": "none"}, "notes_on_the_results": {"notes": ["The cheapest pair is Ca–Sn (3.45 Å), whose exchange takes 2.12 eV.", "The mean distance to the atoms that were nearest to each site goes from 2.38 to 2.15 Å with Sn on Ca's site and from 2.10 to 2.34 Å with Ca on Sn's site. The only distance that shortens by 0.4 Å or more, to under 3.6 Å, is O–O, from 3.27 to 2.83 Å.", "The crystal's gap in r²SCAN is 3.52 eV, and the swap leaves 2.0 electrons in it, about 0.6 eV above the valence band. Further filled levels lie up to about 0.2 eV above the valence band.", "A learned potential (PET-OMat) gave DFT its first guesses, and found no other low minimum by pushing the atoms around this pair, leaving aside any in which it goes back. Also relaxed: Ca–Sn (3.52 Å), 0.21 eV higher."]}, "run_times": {"this_property": ["The learned potential PET-OMat, relaxations of a supercell with an antisite pair (84 atoms, 2 defect positions): 52 s on 16 vCPUs (AMD EPYC).", "r²SCAN relaxation in a fixed cell, 3 runs (84 atoms, 9 k-points): from 2.0 min (5 steps) to 5.2 min (4 steps) on 16 vCPUs, summing to 11 min.", "r²SCAN single point, 5 runs (84 atoms): from 77 s (16 k-points) to 4.6 min (9 k-points, spin-polarised) on 16 vCPUs, summing to 17 min.", "r²SCAN single point, 2 runs (14 atoms): 8 s (54 k-points) and 11 s (96 k-points) on 4 vCPUs (Intel Xeon).", "Together these used 7.6 vCPU-hours.", "Its runs, timed or not, include those on the perfect crystal."]}}